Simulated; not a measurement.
{"formula": "SrAg2Ge2", "space_group": "I4/mmm", "property": "electron–phonon coupling and superconductivity", "method": {"name": "Harmonic phonons and their coupling to the electrons by linear response in r²SCAN, without spin–orbit coupling, and then the isotropic Eliashberg equations, with an assumed μ* of 0.13, the conventional value (arXiv:cond-mat/9604124), which we take at the phonons' root mean square energy", "program": "dft", "known_error": "In our tests on 39 superconductors it gave 0.3 to 5.5 times the measured transition temperature, and typically 1.3 times, on 20 its λ was typically 1.5 times the value inferred from experiment, and a few metals that hardly superconduct, or don't, got transitions of up to 12 K."}, "notes": ["The mesh of phonons stands for a supercell 13 Å wide. The electrons' smearing of 0.4 eV, with which the phonons were calculated, can hide a weak charge-density wave. For the sums over the Fermi surface, the phonons and their coupling were interpolated onto a much denser mesh.", "A transition temperature of zero means that none was found down to 0.1 K."], "values": {"electron_phonon_coupling_lambda": 0.34, "lambda_by_the_element_that_moves": {"Sr": 0.04, "Ag": 0.14, "Ge": 0.15}, "three_lowest_branches_share_of_lambda_percent": 29, "most_strongly_coupled_share_of_the_zone_that_gives_half_of_lambda_percent": 46, "superconducting_temperature_K": 0.0, "superconducting_temperature_at_other_mu_star_K": {"0.10": 0.18, "0.16": 0}, "superconducting_temperature_anisotropic_K": 0.0, "sommerfeld_coefficient_with_phonon_enhancement_mJ_per_K2_per_mol_of_formula_units": 4.7, "states_of_both_spins_at_fermi_level_per_eV_per_atom": 0.3, "plasma_energy_eV": 5.3, "root_mean_square_fermi_speed_1e6_m_per_s": 0.89, "coupling_weighted_logarithmic_mean_phonon_energy_meV": 12, "coupling_weighted_root_mean_square_phonon_energy_meV": 15, "lambda_times_mean_square_phonon_energy_meV2": 79, "phonon_energy_below_which_half_of_lambda_lies_meV": 13, "highest_phonon_energy_meV": 29}, "structure": {"cell": {"a": 4.469, "c": 10.766}, "sites": [["Sr", "2a", 0, 0, 0], ["Ag", "4d", 0, 0.5, 0.25], ["Ge", "4e", 0, 0, 0.3861]], "relaxed_in": "r²SCAN", "starting_structure": "a measured one from the Crystallography Open Database"}, "ground_state": {"method": "r²SCAN", "program": "dft", "energy_above_hull_meV_per_atom": 0, "magnetic_order": "none"}, "notes_on_the_results": {"notes": ["With an eighth of the points on the mesh for the Fermi surface, λ comes out 4% lower. The full mesh's density of states is within 3% of the converged one. The phonons' own mesh wasn't refined. At q = (0.5, 0, 0.5) in the reciprocal axes of the cell that is given, where a distortion would double the primitive cell, the phonons are merely interpolated, so an instability there could be missed."]}, "run_times": {"this_property": ["r²SCAN single point, 2 runs (5 atoms): 8 s (75 k-points) and 13 s (864 k-points) on 4 vCPUs (AMD EPYC).", "r²SCAN relaxation (5 atoms, 400 k-points, 2 steps): 8 s on 4 vCPUs (AMD EPYC).", "r²SCAN DFPT electron–phonon coupling with its ground state, Boltzmann resistivity and Eliashberg equations (5 atoms, 432 k-points, 16-point q-mesh, 8,192-point fine k- and q-mesh): 23 min on 60 vCPUs (AMD EPYC).", "Together these used 23 vCPU-hours."]}}